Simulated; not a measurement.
{"series": "dissociative adsorption, as the face changes (reaction: PH₂C(CH₃)₃(g) → PHC(CH₃)₃* + H*; crystal: Ge; cover of the other sites: none)", "what_changes": "the face", "about": "These values are gathered from the members' own records, and the series may have further members that aren't given here. A pair of members is compared in the methods that have both. The methods disagree on it if two put it in opposite orders, each by more than any stated margin, and it's otherwise too close to tell if one is within that margin. Signs are counted likewise. A percentage is null where the mean size is within the margin. Agreement between methods doesn't show that they're right.", "quantities": [{"quantity": "the barrier from the lowest earlier minimum on the surface to the saddle, in eV", "methods_and_checks": ["Plane-wave PAW DFT on slabs in the DFT code, with no zero-point terms. A learned potential proposed the structures, r²SCAN+rVV10 converged them, and any other method is a single point on those. This sort of step missed our check against measurements. Against 3 measured activation energies of hydrides' and HCl's sticking on Si(001) and Ge(001), with zero-point terms added and the lowest of our mechanisms for each, r²SCAN+rVV10 was off by 0.33 eV on average (98% of their mean size), and too low in each. On the same structures the error was 0.26 eV (77%) in HSE06-D3(BJ), 0.21 eV (62%) in rev-vdW-DF2, 0.19 eV (57%) in RPBE. An apparent activation energy of sticking is only a rough measure of the saddle's energy from the gas. RPBE has no dispersion term, so can put a state that dispersion binds, as it does a large adsorbed molecule, far too high. The methods' agreement is therefore also counted without it."], "members": [{"member": "(001)-2×1, at the two atoms of one dimer (bare Ge and bare Ge)", "r²SCAN+rVV10": 0.89, "HSE06-D3(BJ)": 1.01, "rev-vdW-DF2": 0.87, "RPBE": 0.79}, {"member": "(111)-2×2 with adatoms, at an adatom and the nearest rest atom (bare Ge and bare Ge)", "note": "Its reaction energy is for the product in which PHC(CH₃)₃ goes to the Ge adatom and H to the Ge rest atom, and its other values are for a path on which PHC(CH₃)₃ goes to the Ge rest atom and H to the Ge adatom.", "r²SCAN+rVV10": 0.46, "HSE06-D3(BJ)": 0.59, "rev-vdW-DF2": 0.46, "RPBE": 0.5}], "agreement": {"margin": 0.03, "all methods but RPBE": {"on_each_member's_sign": {"agree": 2, "disagree": 0}, "on_each_pair's_order": {"agree": 1, "disagree": 0}}, "all methods": {"on_each_member's_sign": {"agree": 2, "disagree": 0}, "on_each_pair's_order": {"agree": 1, "disagree": 0}}, "HSE06-D3(BJ) against r²SCAN+rVV10": {"on_each_member's_sign": {"agree": 2, "disagree": 0}, "on_each_pair's_order": {"agree": 1, "disagree": 0}, "mean_difference": 0.125, "mean_absolute_difference_as_percent_of_the_mean_size": 18.5, "mean_absolute_difference_in_changes_between_members_as_percent_of_their_mean_size": 2.3}, "rev-vdW-DF2 against r²SCAN+rVV10": {"on_each_member's_sign": {"agree": 2, "disagree": 0}, "on_each_pair's_order": {"agree": 1, "disagree": 0}, "mean_difference": -0.01, "mean_absolute_difference_as_percent_of_the_mean_size": 1.5, "mean_absolute_difference_in_changes_between_members_as_percent_of_their_mean_size": 4.7}, "RPBE against r²SCAN+rVV10": {"on_each_member's_sign": {"agree": 2, "disagree": 0}, "on_each_pair's_order": {"agree": 1, "disagree": 0}, "mean_difference": -0.03, "mean_absolute_difference_as_percent_of_the_mean_size": 10.4, "mean_absolute_difference_in_changes_between_members_as_percent_of_their_mean_size": 32.6}}}, {"quantity": "the largest rise on the whole way from the reactants to the products, any desorption included, in eV", "methods_and_checks": ["Plane-wave PAW DFT on slabs in the DFT code, with no zero-point terms. A learned potential proposed the structures, r²SCAN+rVV10 converged them, and any other method is a single point on those. This sort of step missed our check against measurements. Against 3 measured activation energies of hydrides' and HCl's sticking on Si(001) and Ge(001), with zero-point terms added and the lowest of our mechanisms for each, r²SCAN+rVV10 was off by 0.33 eV on average (98% of their mean size), and too low in each. On the same structures the error was 0.26 eV (77%) in HSE06-D3(BJ), 0.21 eV (62%) in rev-vdW-DF2, 0.19 eV (57%) in RPBE. An apparent activation energy of sticking is only a rough measure of the saddle's energy from the gas. RPBE has no dispersion term, so can put a state that dispersion binds, as it does a large adsorbed molecule, far too high. The methods' agreement is therefore also counted without it."], "members": [{"member": "(001)-2×1, at the two atoms of one dimer (bare Ge and bare Ge)", "r²SCAN+rVV10": 0.89, "HSE06-D3(BJ)": 1.01, "rev-vdW-DF2": 0.87, "RPBE": 0.79}, {"member": "(111)-2×2 with adatoms, at an adatom and the nearest rest atom (bare Ge and bare Ge)", "note": "Its reaction energy is for the product in which PHC(CH₃)₃ goes to the Ge adatom and H to the Ge rest atom, and its other values are for a path on which PHC(CH₃)₃ goes to the Ge rest atom and H to the Ge adatom.", "r²SCAN+rVV10": 0.46, "HSE06-D3(BJ)": 0.59, "rev-vdW-DF2": 0.46, "RPBE": 0.69}], "agreement": {"margin": 0.03, "all methods but RPBE": {"on_each_member's_sign": {"agree": 2, "disagree": 0}, "on_each_pair's_order": {"agree": 1, "disagree": 0}}, "all methods": {"on_each_member's_sign": {"agree": 2, "disagree": 0}, "on_each_pair's_order": {"agree": 1, "disagree": 0}}, "HSE06-D3(BJ) against r²SCAN+rVV10": {"on_each_member's_sign": {"agree": 2, "disagree": 0}, "on_each_pair's_order": {"agree": 1, "disagree": 0}, "mean_difference": 0.125, "mean_absolute_difference_as_percent_of_the_mean_size": 18.5, "mean_absolute_difference_in_changes_between_members_as_percent_of_their_mean_size": 2.3}, "rev-vdW-DF2 against r²SCAN+rVV10": {"on_each_member's_sign": {"agree": 2, "disagree": 0}, "on_each_pair's_order": {"agree": 1, "disagree": 0}, "mean_difference": -0.01, "mean_absolute_difference_as_percent_of_the_mean_size": 1.5, "mean_absolute_difference_in_changes_between_members_as_percent_of_their_mean_size": 4.7}, "RPBE against r²SCAN+rVV10": {"on_each_member's_sign": {"agree": 2, "disagree": 0}, "on_each_pair's_order": {"agree": 1, "disagree": 0}, "mean_difference": 0.065, "mean_absolute_difference_as_percent_of_the_mean_size": 24.4, "mean_absolute_difference_in_changes_between_members_as_percent_of_their_mean_size": 76.7}}}, {"quantity": "the saddle's energy from the gas, in eV", "methods_and_checks": ["Plane-wave PAW DFT on slabs in the DFT code, with no zero-point terms. A learned potential proposed the structures, r²SCAN+rVV10 converged them, and any other method is a single point on those. This sort of step missed our check against measurements. Against 3 measured activation energies of hydrides' and HCl's sticking on Si(001) and Ge(001), with zero-point terms added and the lowest of our mechanisms for each, r²SCAN+rVV10 was off by 0.33 eV on average (98% of their mean size), and too low in each. On the same structures the error was 0.26 eV (77%) in HSE06-D3(BJ), 0.21 eV (62%) in rev-vdW-DF2, 0.19 eV (57%) in RPBE. An apparent activation energy of sticking is only a rough measure of the saddle's energy from the gas. RPBE has no dispersion term, so can put a state that dispersion binds, as it does a large adsorbed molecule, far too high. The methods' agreement is therefore also counted without it."], "members": [{"member": "(001)-2×1, at the two atoms of one dimer (bare Ge and bare Ge)", "r²SCAN+rVV10": -0.66, "HSE06-D3(BJ)": -0.68, "rev-vdW-DF2": -0.37, "RPBE": 0.4}, {"member": "(111)-2×2 with adatoms, at an adatom and the nearest rest atom (bare Ge and bare Ge)", "note": "Its reaction energy is for the product in which PHC(CH₃)₃ goes to the Ge adatom and H to the Ge rest atom, and its other values are for a path on which PHC(CH₃)₃ goes to the Ge rest atom and H to the Ge adatom.", "r²SCAN+rVV10": -0.37, "HSE06-D3(BJ)": -0.49, "rev-vdW-DF2": -0.16, "RPBE": 0.69}], "agreement": {"margin": 0.03, "all methods but RPBE": {"on_each_member's_sign": {"agree": 2, "disagree": 0}, "on_each_pair's_order": {"agree": 1, "disagree": 0}}, "all methods": {"on_each_member's_sign": {"agree": 0, "disagree": 2}, "on_each_pair's_order": {"agree": 1, "disagree": 0}}, "HSE06-D3(BJ) against r²SCAN+rVV10": {"on_each_member's_sign": {"agree": 2, "disagree": 0}, "on_each_pair's_order": {"agree": 1, "disagree": 0}, "mean_difference": -0.07, "mean_absolute_difference_as_percent_of_the_mean_size": 13.6, "mean_absolute_difference_in_changes_between_members_as_percent_of_their_mean_size": 34.5}, "rev-vdW-DF2 against r²SCAN+rVV10": {"on_each_member's_sign": {"agree": 2, "disagree": 0}, "on_each_pair's_order": {"agree": 1, "disagree": 0}, "mean_difference": 0.25, "mean_absolute_difference_as_percent_of_the_mean_size": 48.5, "mean_absolute_difference_in_changes_between_members_as_percent_of_their_mean_size": 27.6}, "RPBE against r²SCAN+rVV10": {"on_each_member's_sign": {"agree": 0, "disagree": 2}, "on_each_pair's_order": {"agree": 1, "disagree": 0}, "mean_difference": 1.06, "mean_absolute_difference_as_percent_of_the_mean_size": 205.8, "mean_absolute_difference_in_changes_between_members_as_percent_of_their_mean_size": 0.0}}}, {"quantity": "the adsorption energy, in eV", "methods_and_checks": ["Plane-wave PAW DFT on slabs in the DFT code, with no zero-point terms. A learned potential proposed the structures, r²SCAN+rVV10 converged them, and any other method is a single point on those. This sort of step missed our check against measurements. Against 3 measured activation energies of hydrides' and HCl's sticking on Si(001) and Ge(001), with zero-point terms added and the lowest of our mechanisms for each, r²SCAN+rVV10 was off by 0.33 eV on average (98% of their mean size), and too low in each. On the same structures the error was 0.26 eV (77%) in HSE06-D3(BJ), 0.21 eV (62%) in rev-vdW-DF2, 0.19 eV (57%) in RPBE. An apparent activation energy of sticking is only a rough measure of the saddle's energy from the gas. RPBE has no dispersion term, so can put a state that dispersion binds, as it does a large adsorbed molecule, far too high. The methods' agreement is therefore also counted without it."], "members": [{"member": "(001)-2×1, at the two atoms of one dimer (bare Ge and bare Ge)", "r²SCAN+rVV10": -1.55, "HSE06-D3(BJ)": -1.69, "rev-vdW-DF2": -1.24, "RPBE": -0.39}, {"member": "(111)-2×2 with adatoms, at an adatom and the nearest rest atom (bare Ge and bare Ge)", "note": "Its reaction energy is for the product in which PHC(CH₃)₃ goes to the Ge adatom and H to the Ge rest atom, and its other values are for a path on which PHC(CH₃)₃ goes to the Ge rest atom and H to the Ge adatom.", "r²SCAN+rVV10": -0.82, "HSE06-D3(BJ)": -1.08, "rev-vdW-DF2": -0.61, "RPBE": 0.19}], "agreement": {"margin": 0.03, "all methods but RPBE": {"on_each_member's_sign": {"agree": 2, "disagree": 0}, "on_each_pair's_order": {"agree": 1, "disagree": 0}}, "all methods": {"on_each_member's_sign": {"agree": 1, "disagree": 1}, "on_each_pair's_order": {"agree": 1, "disagree": 0}}, "HSE06-D3(BJ) against r²SCAN+rVV10": {"on_each_member's_sign": {"agree": 2, "disagree": 0}, "on_each_pair's_order": {"agree": 1, "disagree": 0}, "mean_difference": -0.2, "mean_absolute_difference_as_percent_of_the_mean_size": 16.9, "mean_absolute_difference_in_changes_between_members_as_percent_of_their_mean_size": 16.4}, "rev-vdW-DF2 against r²SCAN+rVV10": {"on_each_member's_sign": {"agree": 2, "disagree": 0}, "on_each_pair's_order": {"agree": 1, "disagree": 0}, "mean_difference": 0.26, "mean_absolute_difference_as_percent_of_the_mean_size": 21.9, "mean_absolute_difference_in_changes_between_members_as_percent_of_their_mean_size": 13.7}, "RPBE against r²SCAN+rVV10": {"on_each_member's_sign": {"agree": 1, "disagree": 1}, "on_each_pair's_order": {"agree": 1, "disagree": 0}, "mean_difference": 1.08, "mean_absolute_difference_as_percent_of_the_mean_size": 91.6, "mean_absolute_difference_in_changes_between_members_as_percent_of_their_mean_size": 20.5}}}, {"quantity": "the reaction energy, in eV", "methods_and_checks": ["Plane-wave PAW DFT on slabs in the DFT code, with no zero-point terms. A learned potential proposed the structures, r²SCAN+rVV10 converged them, and any other method is a single point on those. This sort of step missed our check against measurements. Against 3 measured activation energies of hydrides' and HCl's sticking on Si(001) and Ge(001), with zero-point terms added and the lowest of our mechanisms for each, r²SCAN+rVV10 was off by 0.33 eV on average (98% of their mean size), and too low in each. On the same structures the error was 0.26 eV (77%) in HSE06-D3(BJ), 0.21 eV (62%) in rev-vdW-DF2, 0.19 eV (57%) in RPBE. An apparent activation energy of sticking is only a rough measure of the saddle's energy from the gas. RPBE has no dispersion term, so can put a state that dispersion binds, as it does a large adsorbed molecule, far too high. The methods' agreement is therefore also counted without it."], "members": [{"member": "(001)-2×1, at the two atoms of one dimer (bare Ge and bare Ge)", "r²SCAN+rVV10": -1.84, "HSE06-D3(BJ)": -1.92, "rev-vdW-DF2": -1.42, "RPBE": -0.53}, {"member": "(111)-2×2 with adatoms, at an adatom and the nearest rest atom (bare Ge and bare Ge)", "note": "Its reaction energy is for the product in which PHC(CH₃)₃ goes to the Ge adatom and H to the Ge rest atom, and its other values are for a path on which PHC(CH₃)₃ goes to the Ge rest atom and H to the Ge adatom.", "r²SCAN+rVV10": -1.13, "HSE06-D3(BJ)": -1.28, "rev-vdW-DF2": -0.77, "RPBE": -0.29}], "agreement": {"margin": 0.03, "all methods but RPBE": {"on_each_member's_sign": {"agree": 2, "disagree": 0}, "on_each_pair's_order": {"agree": 1, "disagree": 0}}, "all methods": {"on_each_member's_sign": {"agree": 2, "disagree": 0}, "on_each_pair's_order": {"agree": 1, "disagree": 0}}, "HSE06-D3(BJ) against r²SCAN+rVV10": {"on_each_member's_sign": {"agree": 2, "disagree": 0}, "on_each_pair's_order": {"agree": 1, "disagree": 0}, "mean_difference": -0.115, "mean_absolute_difference_as_percent_of_the_mean_size": 7.7, "mean_absolute_difference_in_changes_between_members_as_percent_of_their_mean_size": 9.9}, "rev-vdW-DF2 against r²SCAN+rVV10": {"on_each_member's_sign": {"agree": 2, "disagree": 0}, "on_each_pair's_order": {"agree": 1, "disagree": 0}, "mean_difference": 0.39, "mean_absolute_difference_as_percent_of_the_mean_size": 26.3, "mean_absolute_difference_in_changes_between_members_as_percent_of_their_mean_size": 8.5}, "RPBE against r²SCAN+rVV10": {"on_each_member's_sign": {"agree": 2, "disagree": 0}, "on_each_pair's_order": {"agree": 1, "disagree": 0}, "mean_difference": 1.07, "mean_absolute_difference_as_percent_of_the_mean_size": 72.4, "mean_absolute_difference_in_changes_between_members_as_percent_of_their_mean_size": 66.2}}}]}